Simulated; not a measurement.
{"formula": "Na4Ag3Cl8", "space_group": "C2/m", "property": "phonon spectrum", "method": {"name": "harmonic phonons by finite displacements in r²SCAN", "program": "Our DFT code for the forces and phonopy 4.13 for the interpolation, with our own scripts for the force constants and sums", "known_error": "In our tests of r²SCAN, 11 of 136 crystals with a measured structure had an imaginary mode, and in 7 crystals whose lowest mode was at 20i to 73i cm⁻¹, VASP's lay within 9 cm⁻¹ of it."}, "notes": ["The force constants are from frozen waves at 6 distinct wavevectors, on a superlattice that is at least 15 Å across. The softest waves were calculated again with more k-points.", "The electrons are smeared by 0.15 eV, which weakens any anomaly that comes from the Fermi surface.", "The zone's boundary is listed only where a wave doubles the cell.", "The k-points can move a metal's low modes far: in our tests a denser mesh raised one by half in one metal, and made a large imaginary one real in another.", "The spectrum is that of this magnetic state, and weak moments that the real metal lacks could hide an instability.", "The dispersion's lines are in the reciprocal axes of the conventional cell, and run from Γ up to the wave that doubles the primitive cell. A point with * is interpolated, which is least sure for the lowest branches, and can make a real mode imaginary.", "A negative frequency is an imaginary one.", "Wavevectors q are in the reciprocal axes of the conventional cell. After ≡ comes the shortest equivalent one.", "The remaining notes are on the crystal's structure and ground state.", "Without a U, r²SCAN can turn an insulating oxide or halide with moments into a metal.", "r²SCAN can give a metal moments that are too large, or that the real one lacks, and can choose the wrong order."], "caution": "Some of these results are doubtful; see the notes after them.", "structure": {"cell": {"a": 10.71, "b": 10.864, "c": 7.781, "beta": 132.88}, "sites": [["Na", "2a", 0, 0, 0], ["Na", "2d", 0, 0.5, 0.5], ["Na", "4e", 0.25, 0.25, 0], ["Ag", "2b", 0, 0.5, 0], ["Ag", "4f", 0.25, 0.25, 0.5], ["Cl", "4g", 0, 0.2502, 0], ["Cl", "4h", 0, 0.2487, 0.5], ["Cl", "4i", 0.2428, 0, 0.4931], ["Cl", "4i", 0.2693, 0, 0.0192]], "relaxed_in": "r²SCAN", "starting_structure": "a calculated one from the Alexandria database"}, "values": {"has_imaginary_modes": true, "most_imaginary_frequency_cm-1": -28, "most_imaginary_at": "q = (1, 0, 1/2)", "highest_frequency_cm-1": 258, "optical_frequencies_at_gamma_cm-1": [-17, 28, 44, 50, 51, 66, 71, 77, 80, 88, 90, 96, 103, 105, 108, 111, 113, 122, 124, 125, 130, 139, 143, 145, 155, 162, 166, 167, 173, 180, 184, 189, 196, 198, 206, 209, 216, 219, 222, 224, 234, 258], "frequencies_at_zone_boundary_cm-1": {"q = (1, 0, 1/2)": [-28, 36, 44, 56, 56, 57, 62, 65, 66, 75, 81, 92, 94, 95, 97, 103, 104, 107, 108, 118, 130, 130, 134, 135, 142, 142, 145, 152, 158, 160, 163, 164, 174, 177, 179, 185, 189, 210, 211, 212, 214, 220, 221, 226, 256], "q = (0, 0, 1/2)": [-17, 36, 38, 40, 40, 52, 57, 72, 75, 84, 86, 94, 97, 97, 103, 103, 106, 110, 118, 122, 126, 127, 134, 138, 142, 143, 146, 154, 155, 161, 162, 163, 168, 178, 181, 195, 200, 208, 208, 211, 215, 220, 222, 233, 257], "q = (1, 0, 0) ≡ (0, 1, 0)": [13, 37, 39, 44, 52, 55, 64, 72, 75, 76, 84, 89, 90, 94, 95, 95, 97, 110, 112, 118, 123, 130, 134, 141, 145, 146, 151, 156, 156, 159, 163, 167, 168, 172, 178, 187, 198, 205, 212, 212, 217, 220, 220, 225, 257], "q = (1/2, 1/2, 1/2)": [27, 38, 48, 51, 59, 66, 69, 72, 74, 77, 83, 87, 95, 99, 100, 102, 109, 116, 119, 120, 122, 127, 132, 133, 137, 138, 141, 142, 155, 159, 160, 162, 168, 171, 171, 177, 201, 206, 212, 214, 220, 222, 222, 245, 246], "q = (1/2, 1/2, 0)": [33, 36, 47, 52, 55, 64, 68, 73, 74, 75, 83, 94, 97, 99, 99, 100, 108, 109, 120, 124, 124, 128, 129, 134, 134, 139, 142, 142, 156, 158, 160, 160, 170, 171, 174, 177, 200, 206, 211, 214, 219, 219, 226, 245, 246]}, "dispersion_cm-1": {"(ζ, 0, 0)": {"ζ = 0": [-17, 0, 0, 0, 28, 44, 50, 51, 66, 71, 77, 80, 88, 90, 96, 103, 105, 108, 111, 113, 122, 124, 125, 130, 139, 143, 145, 155, 162, 166, 167, 173, 180, 184, 189, 196, 198, 206, 209, 216, 219, 222, 224, 234, 258], "ζ = 1/2*": [34, 38, 41, 49, 55, 60, 60, 66, 75, 77, 80, 81, 93, 96, 102, 105, 108, 111, 113, 117, 123, 127, 133, 136, 143, 145, 151, 151, 155, 158, 159, 162, 167, 172, 172, 177, 191, 202, 213, 215, 217, 222, 231, 245, 246], "ζ = 1": [13, 37, 39, 44, 52, 55, 64, 72, 75, 76, 84, 89, 90, 94, 95, 95, 97, 110, 112, 118, 123, 130, 134, 141, 145, 146, 151, 156, 156, 159, 163, 167, 168, 172, 178, 187, 198, 205, 212, 212, 217, 220, 220, 225, 257]}, "(0, ζ, 0)": {"ζ = 0": [-17, 0, 0, 0, 28, 44, 50, 51, 66, 71, 77, 80, 88, 90, 96, 103, 105, 108, 111, 113, 122, 124, 125, 130, 139, 143, 145, 155, 162, 166, 167, 173, 180, 184, 189, 196, 198, 206, 209, 216, 219, 222, 224, 234, 258], "ζ = 1/2*": [17, 27, 30, 42, 51, 53, 59, 64, 74, 76, 85, 86, 91, 95, 100, 101, 105, 110, 110, 115, 116, 123, 127, 129, 133, 143, 145, 155, 156, 159, 166, 172, 178, 179, 185, 196, 202, 205, 208, 214, 218, 221, 222, 225, 257], "ζ = 1": [13, 37, 39, 44, 52, 55, 64, 72, 75, 76, 84, 89, 90, 94, 95, 95, 97, 110, 112, 118, 123, 130, 134, 141, 145, 146, 151, 156, 156, 159, 163, 167, 168, 172, 178, 187, 198, 205, 212, 212, 217, 220, 220, 225, 257]}, "(0, 0, ζ)": {"ζ = 0": [-17, 0, 0, 0, 28, 44, 50, 51, 66, 71, 77, 80, 88, 90, 96, 103, 105, 108, 111, 113, 122, 124, 125, 130, 139, 143, 145, 155, 162, 166, 167, 173, 180, 184, 189, 196, 198, 206, 209, 216, 219, 222, 224, 234, 258], "ζ = 1/4*": [-10, 24, 26, 43, 47, 48, 55, 59, 76, 80, 81, 87, 90, 91, 98, 99, 106, 108, 116, 118, 119, 122, 124, 139, 141, 144, 149, 157, 158, 160, 164, 166, 178, 179, 187, 196, 197, 207, 208, 216, 217, 221, 223, 233, 258], "ζ = 1/2": [-17, 36, 38, 40, 40, 52, 57, 72, 75, 84, 86, 94, 97, 97, 103, 103, 106, 110, 118, 122, 126, 127, 134, 138, 142, 143, 146, 154, 155, 161, 162, 163, 168, 178, 181, 195, 200, 208, 208, 211, 215, 220, 222, 233, 257]}}, "density_of_states": {"bin_width_cm-1": 20, "percent_of_modes": [0, 4, 9, 9, 11, 11, 11, 11, 12, 3, 10, 6, 3], "percent_imaginary": 0.2}, "mean_frequency_cm-1": null, "zero_point_energy_meV_per_atom": null, "vibrational_entropy_J_per_K_mol_atoms": null, "isochoric_heat_capacity_J_per_K_mol_atoms": null}, "ground_state": {"method": "r²SCAN", "program": "our DFT code", "energy_above_hull_meV_per_atom": 26, "magnetic_order": "ferromagnetic"}, "notes_on_the_results": {"notes": ["There are imaginary modes at 3 of the 6 wavevectors that were calculated. The lowest calculated mode is 28i cm⁻¹ at q = (1, 0, 1/2). It has 100% of its kinetic energy on Cl. Cl moves furthest. So in r²SCAN the crystal would distort at 0 K, but that functional can invent such a mode in a magnetic metal. In our test it gave a stable ferromagnet (hcp Co) a mode of about 250i cm⁻¹ in two codes, where PBEsol has a real one at 266 cm⁻¹.", "The sums over the modes don't count as values, since they need every mode to be real. With every imaginary mode, which is 0.2% of all, taken as a real one of the same size, the sums over the zone give a mean frequency of 133 cm⁻¹, a zero-point energy of 24.7 meV per atom, and at 298 K an entropy of 39.7 and a heat capacity of 24.0 J/(K·mol of atoms).", "It's calculated as a metal, without LO–TO splitting, so if the real crystal has a gap, the top of each band of modes may be too low.", "The forces are those of its calculated ferromagnetic order at 0 K."]}, "run_times": {"this_property": ["Our DFT code, r²SCAN single point, 217 runs (spin-polarised): from 40 s (15 atoms, 128 k-points) to 11 min (30 atoms, 192 k-points) on 16 vCPUs, summing to 10 h.", "phonopy, phonon spectrum and thermal properties from given force constants (15 atoms): 3 s on 4 vCPUs (AMD EPYC).", "phonopy, phonon density of states from given force constants (15 atoms): 2 s on 4 vCPUs (AMD EPYC).", "phonopy, phonon dispersion from given force constants (15 atoms): 1 s on 4 vCPUs (AMD EPYC).", "Together these used 165 vCPU-hours."]}}